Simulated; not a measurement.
{"formula": "C10H12AgF4N2NbO3", "space_group": "Cmme", "property": "Bader charges", "method": {"name": "r²SCAN+rVV10, with Bader's analysis of the density", "program": "our DFT code", "known_error": "In our tests on over 100 crystals, our DFT code's and VASP's mean charges of an element differed by 0.01 e in the median, and by about 0.3 e at most, in perchlorates, where our DFT code's match a calculation with all the electrons."}, "notes": ["Sites are numbered by element in the order of the structure's list, and are given only where an element's atoms differ by 0.05 e or more.", "A Bader charge is not an oxidation state: in a salt it's usually smaller, and in an alloy it also counts how the atoms share the space.", "Our own script averages the atoms' charges, and gives any maximum of the density on a bond between two like atoms of a non-metal or metalloid to those atoms.", "The remaining notes are on the crystal's structure and ground state.", "r²SCAN+rVV10 puts Cu's and Ag's filled d levels too high, so such a compound's gap is typically 0.6 to 1.1 eV too narrow, and can close."], "values": {"mean_charges_e": {"Ag": 0.66, "Nb": 3.04, "C": 0.2, "O": -1.17, "N": -1.3, "H": 0.27, "F": -0.72}, "charges_of_unlike_sites_e": {"C1": -0.02, "C2": -0.01, "C3": 0.53, "O1": -1.11, "O2": -1.2, "H1": 0.58, "H2": 0.62, "H3": 0.1, "H4": 0.12}, "mean_basin_volumes_Å3": {"Ag": 22.4, "Nb": 8.8, "C": 10.5, "O": 19.5, "N": 13.6, "H": 5.0, "F": 16.4}}, "structure": {"cell": {"a": 15.96, "b": 22.544, "c": 3.871}, "sites": [["Ag", "4e", 0.25, 0.25, 0], ["Nb", "4g", 0, 0.25, 0.4401], ["C", "8j", 0.25, 0.0326, 0], ["C", "16o", 0.1827, 0.0643, 0.8635], ["C", "16o", 0.1851, 0.1256, 0.8675], ["O", "4g", 0, 0.25, 0.9784], ["O", "8m", 0, 0.0512, 0.2183], ["N", "8j", 0.25, 0.1559, 0], ["H", "8m", 0, 0.049, 0.9697], ["H", "8m", 0, 0.0932, 0.2718], ["H", "16o", 0.1298, 0.0414, 0.7488], ["H", "16o", 0.1344, 0.1517, 0.7604], ["F", "8m", 0, 0.1642, 0.4915], ["F", "8n", 0.1201, 0.25, 0.495]], "relaxed_in": "r²SCAN+rVV10", "starting_structure": "a measured one from the Crystallography Open Database"}, "ground_state": {"method": "r²SCAN+rVV10", "program": "our DFT code", "energy_above_hull_meV_per_atom": 194, "magnetic_order": "none"}, "notes_on_the_results": {"notes": ["The remaining notes are on the crystal's structure and ground state.", "The crystal's relaxation began in space group C2/m with 66 atoms in the primitive cell, and ended within 0.03 Å of the higher symmetry of space group Cmme."]}, "run_times": {"this_property": ["Our DFT code, r²SCAN+rVV10 single point with Bader charges (66 atoms, 64 k-points): 46 s on 16 vCPUs (AMD EPYC)."]}}